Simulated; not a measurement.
{"series": "A free film of Hf0.5Zr0.5O2 with faces that come from the fluorite cube's {111}, 8 layers of cations thick, at its crystal's own lattice, with 4 × (O replaced by 2 F) on each face of the cell", "what_changes": "the phase and its face", "about": "These values are gathered from the members' own records, and the series may have further members that aren't given here. A pair of members is compared in the methods that have both. The methods disagree on it if two put it in opposite orders, each by more than any stated margin, and it's otherwise too close to tell if one is within that margin. Signs are counted likewise. A percentage is null where the mean size is within the margin. Agreement between methods doesn't show that they're right.", "quantities": [{"quantity": "the mean surface energy of its two faces, against free HF and H2O at 0 K, in J/m²", "methods_and_checks": ["Single points, in VASP unless another code is named, on r²SCAN+rVV10 structures that the learned potential PET-MAD searched, at 0 K with static nuclei. One-shot HSE06 is HSE06's energy and levels on r²SCAN+rVV10's orbitals, without self-consistency. It hasn't been checked against measurements. A search with twice the effort, from another seed, found a lower form, by over 0.02 J/m², in 3 of 34 films with an ending or moved ions that keep their phase. The largest gain was 0.09 J/m², or 8% of their mean surface energy. The records give the forms so found, but a film with no such start may have missed as much."], "members": [{"member": "monoclinic (P2₁/c), (-111)", "r²SCAN+rVV10": -1.113, "r²SCAN": -1.223, "PBEsol": -0.969, "LDA": -1.217, "one-shot HSE06": -0.979}, {"member": "monoclinic (P2₁/c), (111)", "note": "It was cut through a plane of cations, which left at least one face grooved or stepped, with its outer plane only partly filled. Its layers here are equal groups of cations in order of their heights as cut, and one may span two planes. It lies on another cut of the crystal than the one that breaks the fewest bonds, on which it ended higher or left its phase. Like films may lie on either cut, and a difference between them can be mainly due to that. The bare film that its change counts from lies on another cut of the crystal, so that change includes rearranging the film from one cut to the other. Its cut leaves two unlike faces.", "r²SCAN+rVV10": -0.851, "r²SCAN": -1.035, "PBEsol": -0.814, "LDA": -0.867, "one-shot HSE06": -0.927}, {"member": "polar orthorhombic (Pca2₁), (111)", "note": "Its faces have over 11 μC/cm² of uncancelled charge."}, {"member": "tetragonal (P4₂/nmc), (101)", "note": "A film that we count as having left this phase is 0.16 J/m² lower in r²SCAN+rVV10. Any faces with which it leaves its phase are passed over, so its faces needn't be those that it has at other thicknesses. It was cut through a plane of cations, which left at least one face grooved or stepped, with its outer plane only partly filled. Its layers here are equal groups of cations in order of their heights as cut, and one may span two planes. It lies on another cut of the crystal than the one that breaks the fewest bonds, on which it ended higher or left its phase. Like films may lie on either cut, and a difference between them can be mainly due to that. The bare film that its change counts from lies on another cut of the crystal, so that change includes rearranging the film from one cut to the other.", "r²SCAN+rVV10": -1.046, "r²SCAN": -1.239, "PBEsol": -1.014, "LDA": -1.117, "one-shot HSE06": -1.136}], "agreement": {"margin": 0.02, "all methods": {"on_each_member's_sign": {"agree": 3, "disagree": 0}, "on_each_pair's_order": {"agree": 2, "disagree": 1}}, "r²SCAN against r²SCAN+rVV10": {"on_each_member's_sign": {"agree": 3, "disagree": 0}, "on_each_pair's_order": {"agree": 2, "disagree": 0, "too_close_to_tell": 1}, "mean_difference": -0.162, "mean_absolute_difference_as_percent_of_the_mean_size": 16.2, "mean_absolute_difference_in_changes_between_members_as_percent_of_their_mean_size": 31.7}, "PBEsol against r²SCAN+rVV10": {"on_each_member's_sign": {"agree": 3, "disagree": 0}, "on_each_pair's_order": {"agree": 2, "disagree": 1}, "mean_difference": 0.071, "mean_absolute_difference_as_percent_of_the_mean_size": 7.1, "mean_absolute_difference_in_changes_between_members_as_percent_of_their_mean_size": 42.7}, "LDA against r²SCAN+rVV10": {"on_each_member's_sign": {"agree": 3, "disagree": 0}, "on_each_pair's_order": {"agree": 3, "disagree": 0}, "mean_difference": -0.0637, "mean_absolute_difference_as_percent_of_the_mean_size": 6.3, "mean_absolute_difference_in_changes_between_members_as_percent_of_their_mean_size": 33.6}, "one-shot HSE06 against r²SCAN+rVV10": {"on_each_member's_sign": {"agree": 3, "disagree": 0}, "on_each_pair's_order": {"agree": 2, "disagree": 1}, "mean_difference": -0.0107, "mean_absolute_difference_as_percent_of_the_mean_size": 10.0, "mean_absolute_difference_in_changes_between_members_as_percent_of_their_mean_size": 85.5}}}, {"quantity": "the film's energy over the compound's usual crystal, against free HF and H2O at 0 K, in meV per cation", "methods_and_checks": ["Single points, in VASP unless another code is named, on r²SCAN+rVV10 structures that the learned potential PET-MAD searched, at 0 K with static nuclei. One-shot HSE06 is HSE06's energy and levels on r²SCAN+rVV10's orbitals, without self-consistency. It hasn't been checked against measurements. A search with twice the effort, from another seed, found a lower form, by over 0.02 J/m², in 3 of 34 films with an ending or moved ions that keep their phase. The largest gain was 0.09 J/m², or 8% of their mean surface energy. The records give the forms so found, but a film with no such start may have missed as much."], "members": [{"member": "monoclinic (P2₁/c), (-111)", "r²SCAN+rVV10": -190.8, "r²SCAN": -209.8, "PBEsol": -166.2, "LDA": -208.7, "one-shot HSE06": -167.9}, {"member": "monoclinic (P2₁/c), (111)", "note": "It was cut through a plane of cations, which left at least one face grooved or stepped, with its outer plane only partly filled. Its layers here are equal groups of cations in order of their heights as cut, and one may span two planes. It lies on another cut of the crystal than the one that breaks the fewest bonds, on which it ended higher or left its phase. Like films may lie on either cut, and a difference between them can be mainly due to that. The bare film that its change counts from lies on another cut of the crystal, so that change includes rearranging the film from one cut to the other. Its cut leaves two unlike faces.", "r²SCAN+rVV10": -162.6, "r²SCAN": -197.8, "PBEsol": -155.6, "LDA": -165.7, "one-shot HSE06": -177.2}, {"member": "polar orthorhombic (Pca2₁), (111)", "note": "Its faces have over 11 μC/cm² of uncancelled charge.", "r²SCAN+rVV10": -123.7, "r²SCAN": -141.1, "PBEsol": -94.4, "LDA": -126.2, "one-shot HSE06": -102.8}, {"member": "tetragonal (P4₂/nmc), (101)", "note": "A film that we count as having left this phase is 0.16 J/m² lower in r²SCAN+rVV10. Any faces with which it leaves its phase are passed over, so its faces needn't be those that it has at other thicknesses. It was cut through a plane of cations, which left at least one face grooved or stepped, with its outer plane only partly filled. Its layers here are equal groups of cations in order of their heights as cut, and one may span two planes. It lies on another cut of the crystal than the one that breaks the fewest bonds, on which it ended higher or left its phase. Like films may lie on either cut, and a difference between them can be mainly due to that. The bare film that its change counts from lies on another cut of the crystal, so that change includes rearranging the film from one cut to the other.", "r²SCAN+rVV10": -89.1, "r²SCAN": -103.7, "PBEsol": -71.7, "LDA": -111.8, "one-shot HSE06": -73.9}], "agreement": {"margin": 3.0, "all methods": {"on_each_member's_sign": {"agree": 4, "disagree": 0}, "on_each_pair's_order": {"agree": 5, "disagree": 1}}, "r²SCAN against r²SCAN+rVV10": {"on_each_member's_sign": {"agree": 4, "disagree": 0}, "on_each_pair's_order": {"agree": 6, "disagree": 0}, "mean_difference": -21.6, "mean_absolute_difference_as_percent_of_the_mean_size": 15.2, "mean_absolute_difference_in_changes_between_members_as_percent_of_their_mean_size": 18.4}, "PBEsol against r²SCAN+rVV10": {"on_each_member's_sign": {"agree": 4, "disagree": 0}, "on_each_pair's_order": {"agree": 6, "disagree": 0}, "mean_difference": 19.6, "mean_absolute_difference_as_percent_of_the_mean_size": 13.8, "mean_absolute_difference_in_changes_between_members_as_percent_of_their_mean_size": 21.5}, "LDA against r²SCAN+rVV10": {"on_each_member's_sign": {"agree": 4, "disagree": 0}, "on_each_pair's_order": {"agree": 6, "disagree": 0}, "mean_difference": -11.5, "mean_absolute_difference_as_percent_of_the_mean_size": 8.2, "mean_absolute_difference_in_changes_between_members_as_percent_of_their_mean_size": 21.9}, "one-shot HSE06 against r²SCAN+rVV10": {"on_each_member's_sign": {"agree": 4, "disagree": 0}, "on_each_pair's_order": {"agree": 5, "disagree": 1}, "mean_difference": 11.1, "mean_absolute_difference_as_percent_of_the_mean_size": 13.0, "mean_absolute_difference_in_changes_between_members_as_percent_of_their_mean_size": 34.4}}}, {"quantity": "the film's gap, in eV", "methods_and_checks": ["Single points, in VASP unless another code is named, on r²SCAN+rVV10 structures that the learned potential PET-MAD searched, at 0 K with static nuclei. One-shot HSE06 is HSE06's energy and levels on r²SCAN+rVV10's orbitals, without self-consistency. The crystals' ionisation energies in HSE06, one-shot or self-consistent, against 9 from photoemission on oxides and GaN: 7% off on average (our mark is 10%), and 3 are too large in size; the changes between them are 71% off (mark 50%), and 24 of 27 go the right way. This missed our marks. A search with twice the effort, from another seed, found a lower form, by over 0.02 J/m², in 3 of 34 films with an ending or moved ions that keep their phase. The largest gain was 0.09 J/m², or 8% of their mean surface energy. The records give the forms so found, but a film with no such start may have missed as much. One-shot gaps are wider than self-consistent ones by 10% in TiO2, 32% in CeO2, and within 5% of them in our other compounds that had both."], "members": [{"member": "monoclinic (P2₁/c), (-111)", "r²SCAN+rVV10": 4.31, "one-shot HSE06": 5.49}, {"member": "monoclinic (P2₁/c), (111)", "note": "It was cut through a plane of cations, which left at least one face grooved or stepped, with its outer plane only partly filled. Its layers here are equal groups of cations in order of their heights as cut, and one may span two planes. It lies on another cut of the crystal than the one that breaks the fewest bonds, on which it ended higher or left its phase. Like films may lie on either cut, and a difference between them can be mainly due to that. The bare film that its change counts from lies on another cut of the crystal, so that change includes rearranging the film from one cut to the other. Its cut leaves two unlike faces.", "r²SCAN+rVV10": 4.29, "one-shot HSE06": 5.48}, {"member": "polar orthorhombic (Pca2₁), (111)", "note": "Its faces have over 11 μC/cm² of uncancelled charge.", "r²SCAN+rVV10": 2.68, "one-shot HSE06": 3.96}, {"member": "tetragonal (P4₂/nmc), (101)", "note": "A film that we count as having left this phase is 0.16 J/m² lower in r²SCAN+rVV10. Any faces with which it leaves its phase are passed over, so its faces needn't be those that it has at other thicknesses. It was cut through a plane of cations, which left at least one face grooved or stepped, with its outer plane only partly filled. Its layers here are equal groups of cations in order of their heights as cut, and one may span two planes. It lies on another cut of the crystal than the one that breaks the fewest bonds, on which it ended higher or left its phase. Like films may lie on either cut, and a difference between them can be mainly due to that. The bare film that its change counts from lies on another cut of the crystal, so that change includes rearranging the film from one cut to the other.", "r²SCAN+rVV10": 4.91, "one-shot HSE06": 6.13}], "agreement": {"margin": 0.05, "one-shot HSE06 against r²SCAN+rVV10": {"on_each_member's_sign": {"agree": 4, "disagree": 0}, "on_each_pair's_order": {"agree": 5, "disagree": 0, "too_close_to_tell": 1}, "mean_difference": 1.22, "mean_absolute_difference_as_percent_of_the_mean_size": 30.1, "mean_absolute_difference_in_changes_between_members_as_percent_of_their_mean_size": 4.9}}}, {"quantity": "the crystal's ionisation energy through the film's faces, as their mean, in eV", "methods_and_checks": ["Single points, in VASP unless another code is named, on r²SCAN+rVV10 structures that the learned potential PET-MAD searched, at 0 K with static nuclei. One-shot HSE06 is HSE06's energy and levels on r²SCAN+rVV10's orbitals, without self-consistency. The crystals' ionisation energies in HSE06, one-shot or self-consistent, against 9 from photoemission on oxides and GaN: 7% off on average (our mark is 10%), and 3 are too large in size; the changes between them are 71% off (mark 50%), and 24 of 27 go the right way. This missed our marks. A search with twice the effort, from another seed, found a lower form, by over 0.02 J/m², in 3 of 34 films with an ending or moved ions that keep their phase. The largest gain was 0.09 J/m², or 8% of their mean surface energy. The records give the forms so found, but a film with no such start may have missed as much. One-shot gaps are wider than self-consistent ones by 10% in TiO2, 32% in CeO2, and within 5% of them in our other compounds that had both."], "members": [{"member": "monoclinic (P2₁/c), (-111)", "r²SCAN+rVV10": 9.59, "one-shot HSE06": 10.32}, {"member": "monoclinic (P2₁/c), (111)", "note": "It was cut through a plane of cations, which left at least one face grooved or stepped, with its outer plane only partly filled. Its layers here are equal groups of cations in order of their heights as cut, and one may span two planes. It lies on another cut of the crystal than the one that breaks the fewest bonds, on which it ended higher or left its phase. Like films may lie on either cut, and a difference between them can be mainly due to that. The bare film that its change counts from lies on another cut of the crystal, so that change includes rearranging the film from one cut to the other. Its cut leaves two unlike faces.", "r²SCAN+rVV10": 9.03, "one-shot HSE06": 9.76}, {"member": "polar orthorhombic (Pca2₁), (111)", "note": "Its faces have over 11 μC/cm² of uncancelled charge."}, {"member": "tetragonal (P4₂/nmc), (101)", "note": "A film that we count as having left this phase is 0.16 J/m² lower in r²SCAN+rVV10. Any faces with which it leaves its phase are passed over, so its faces needn't be those that it has at other thicknesses. It was cut through a plane of cations, which left at least one face grooved or stepped, with its outer plane only partly filled. Its layers here are equal groups of cations in order of their heights as cut, and one may span two planes. It lies on another cut of the crystal than the one that breaks the fewest bonds, on which it ended higher or left its phase. Like films may lie on either cut, and a difference between them can be mainly due to that. The bare film that its change counts from lies on another cut of the crystal, so that change includes rearranging the film from one cut to the other.", "r²SCAN+rVV10": 9.07, "one-shot HSE06": 9.77}], "agreement": {"margin": 0.05, "one-shot HSE06 against r²SCAN+rVV10": {"on_each_member's_sign": {"agree": 3, "disagree": 0}, "on_each_pair's_order": {"agree": 2, "disagree": 0, "too_close_to_tell": 1}, "mean_difference": 0.72, "mean_absolute_difference_as_percent_of_the_mean_size": 7.8, "mean_absolute_difference_in_changes_between_members_as_percent_of_their_mean_size": 5.4}}}, {"quantity": "the energy of the change from the bare film, against free HF and H2O at 0 K, in eV for each (O replaced by 2 F)", "methods_and_checks": ["Single points, in VASP unless another code is named, on r²SCAN+rVV10 structures that the learned potential PET-MAD searched, at 0 K with static nuclei. One-shot HSE06 is HSE06's energy and levels on r²SCAN+rVV10's orbitals, without self-consistency. It hasn't been checked against measurements. A search with twice the effort, from another seed, found a lower form, by over 0.02 J/m², in 3 of 34 films with an ending or moved ions that keep their phase. The largest gain was 0.09 J/m², or 8% of their mean surface energy. The records give the forms so found, but a film with no such start may have missed as much."], "members": [{"member": "monoclinic (P2₁/c), (-111)", "r²SCAN+rVV10": -1.743, "r²SCAN": -1.659, "PBEsol": -1.437, "LDA": -1.754, "one-shot HSE06": -1.413}, {"member": "monoclinic (P2₁/c), (111)", "note": "It was cut through a plane of cations, which left at least one face grooved or stepped, with its outer plane only partly filled. Its layers here are equal groups of cations in order of their heights as cut, and one may span two planes. It lies on another cut of the crystal than the one that breaks the fewest bonds, on which it ended higher or left its phase. Like films may lie on either cut, and a difference between them can be mainly due to that. The bare film that its change counts from lies on another cut of the crystal, so that change includes rearranging the film from one cut to the other. Its cut leaves two unlike faces.", "r²SCAN+rVV10": -1.908, "r²SCAN": -1.868, "PBEsol": -1.646, "LDA": -1.872, "one-shot HSE06": -1.698}, {"member": "polar orthorhombic (Pca2₁), (111)", "note": "Its faces have over 11 μC/cm² of uncancelled charge.", "r²SCAN+rVV10": -1.894, "r²SCAN": -1.845, "PBEsol": -1.618, "LDA": -1.871, "one-shot HSE06": -1.649}, {"member": "tetragonal (P4₂/nmc), (101)", "note": "A film that we count as having left this phase is 0.16 J/m² lower in r²SCAN+rVV10. Any faces with which it leaves its phase are passed over, so its faces needn't be those that it has at other thicknesses. It was cut through a plane of cations, which left at least one face grooved or stepped, with its outer plane only partly filled. Its layers here are equal groups of cations in order of their heights as cut, and one may span two planes. It lies on another cut of the crystal than the one that breaks the fewest bonds, on which it ended higher or left its phase. Like films may lie on either cut, and a difference between them can be mainly due to that. The bare film that its change counts from lies on another cut of the crystal, so that change includes rearranging the film from one cut to the other.", "r²SCAN+rVV10": -1.797, "r²SCAN": -1.77, "PBEsol": -1.569, "LDA": -1.799, "one-shot HSE06": -1.628}], "agreement": {"margin": 0.03, "all methods": {"on_each_member's_sign": {"agree": 4, "disagree": 0}, "on_each_pair's_order": {"agree": 4, "disagree": 0, "too_close_to_tell": 2}}, "r²SCAN against r²SCAN+rVV10": {"on_each_member's_sign": {"agree": 4, "disagree": 0}, "on_each_pair's_order": {"agree": 5, "disagree": 0, "too_close_to_tell": 1}, "mean_difference": 0.05, "mean_absolute_difference_as_percent_of_the_mean_size": 2.7, "mean_absolute_difference_in_changes_between_members_as_percent_of_their_mean_size": 30.4}, "PBEsol against r²SCAN+rVV10": {"on_each_member's_sign": {"agree": 4, "disagree": 0}, "on_each_pair's_order": {"agree": 5, "disagree": 0, "too_close_to_tell": 1}, "mean_difference": 0.268, "mean_absolute_difference_as_percent_of_the_mean_size": 14.6, "mean_absolute_difference_in_changes_between_members_as_percent_of_their_mean_size": 41.9}, "LDA against r²SCAN+rVV10": {"on_each_member's_sign": {"agree": 4, "disagree": 0}, "on_each_pair's_order": {"agree": 5, "disagree": 0, "too_close_to_tell": 1}, "mean_difference": 0.0115, "mean_absolute_difference_as_percent_of_the_mean_size": 1.0, "mean_absolute_difference_in_changes_between_members_as_percent_of_their_mean_size": 28.0}, "one-shot HSE06 against r²SCAN+rVV10": {"on_each_member's_sign": {"agree": 4, "disagree": 0}, "on_each_pair's_order": {"agree": 4, "disagree": 0, "too_close_to_tell": 2}, "mean_difference": 0.238, "mean_absolute_difference_as_percent_of_the_mean_size": 13.0, "mean_absolute_difference_in_changes_between_members_as_percent_of_their_mean_size": 87.5}}}, {"quantity": "the mean surface stress, in N/m", "methods_and_checks": ["Single points, in VASP unless another code is named, on r²SCAN+rVV10 structures that the learned potential PET-MAD searched, at 0 K with static nuclei. One-shot HSE06 is HSE06's energy and levels on r²SCAN+rVV10's orbitals, without self-consistency. It hasn't been checked against measurements. A search with twice the effort, from another seed, found a lower form, by over 0.02 J/m², in 3 of 34 films with an ending or moved ions that keep their phase. The largest gain was 0.09 J/m², or 8% of their mean surface energy. The records give the forms so found, but a film with no such start may have missed as much."], "members": [{"member": "monoclinic (P2₁/c), (-111)", "r²SCAN+rVV10": -1.0}, {"member": "monoclinic (P2₁/c), (111)", "note": "It was cut through a plane of cations, which left at least one face grooved or stepped, with its outer plane only partly filled. Its layers here are equal groups of cations in order of their heights as cut, and one may span two planes. It lies on another cut of the crystal than the one that breaks the fewest bonds, on which it ended higher or left its phase. Like films may lie on either cut, and a difference between them can be mainly due to that. The bare film that its change counts from lies on another cut of the crystal, so that change includes rearranging the film from one cut to the other. Its cut leaves two unlike faces.", "r²SCAN+rVV10": 1.4}, {"member": "polar orthorhombic (Pca2₁), (111)", "note": "Its faces have over 11 μC/cm² of uncancelled charge."}, {"member": "tetragonal (P4₂/nmc), (101)", "note": "A film that we count as having left this phase is 0.16 J/m² lower in r²SCAN+rVV10. Any faces with which it leaves its phase are passed over, so its faces needn't be those that it has at other thicknesses. It was cut through a plane of cations, which left at least one face grooved or stepped, with its outer plane only partly filled. Its layers here are equal groups of cations in order of their heights as cut, and one may span two planes. It lies on another cut of the crystal than the one that breaks the fewest bonds, on which it ended higher or left its phase. Like films may lie on either cut, and a difference between them can be mainly due to that. The bare film that its change counts from lies on another cut of the crystal, so that change includes rearranging the film from one cut to the other.", "r²SCAN+rVV10": -1.97}]}]}